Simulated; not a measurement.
{"formula": "TaNbVW", "space_group": "Pmmm", "property": "Bader charges", "method": {"name": "r²SCAN, with Bader's analysis of the density", "program": "our DFT code", "known_error": "In our tests on over 100 crystals, our DFT code's and VASP's mean charges of an element differed by 0.01 e in the median, and by about 0.3 e at most, in perchlorates, where our DFT code's match a calculation with all the electrons."}, "notes": ["A Bader charge is not an oxidation state: in a salt it's usually smaller, and in an alloy it also counts how the atoms share the space.", "Our own script averages the atoms' charges, and gives any maximum of the density on a bond between two like atoms of a non-metal or metalloid to those atoms.", "Electrons between the atoms, as in an electride, count as an atom's unless the density has a maximum there.", "The values leave out spin–orbit coupling.", "The remaining notes are on the crystal's structure and ground state.", "r²SCAN can give a metal moments that are too large, or that the real one lacks, and can choose the wrong order."], "structure": {"cell": {"a": 3.213, "b": 4.534, "c": 4.543}, "sites": [["Ta", "1a", 0, 0, 0], ["Nb", "1g", 0, 0.5, 0.5], ["V", "1d", 0.5, 0, 0.5], ["W", "1f", 0.5, 0.5, 0]], "relaxed_in": "r²SCAN", "starting_structure": "a calculated one from the Alexandria database"}, "values": {"mean_charges_e": {"Ta": 0.24, "Nb": 0.43, "V": 0.39, "W": -1.06}, "mean_basin_volumes_Å3": {"Ta": 17.1, "Nb": 15.9, "V": 12.7, "W": 20.5}}, "ground_state": {"method": "r²SCAN", "program": "our DFT code", "energy_above_hull_meV_per_atom": 79, "magnetic_order": "antiferromagnetic"}, "run_times": {"this_property": ["Our DFT code, r²SCAN single point with Bader charges (16 atoms, 864 k-points, spin-polarised): 62 s on 16 vCPUs (AMD EPYC)."]}}